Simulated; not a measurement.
{"formula": "BiRuO4", "space_group": "P2_1/c", "property": "Mössbauer parameters", "of": {"nucleus": "99Ru"}, "method": {"name": "r²SCAN", "program": "dft", "known_error": "In our tests its isomer shifts missed 11 measured ones by 0.06 mm/s on average, of a range of 1.9."}, "notes": ["The parameters are for atoms at rest. Velocities are for the γ ray of 89.4 keV. The coupling is eQVzz, for the excited level's tabulated quadrupole moment Q of +231 mb (Stone, IAEA, INDC(NDS)-0833, 2021).", "The hyperfine field rests on the calculated magnetic order, leaves out its orbital and dipolar parts, which can be as large, and isn't given as a value. In our tests on two oxides, with parallel spins, it was 0.9 and 2.9 times the measured one.", "The isomer shift is against Ru metal, from the density at the nucleus by a straight line that is fitted to the measured shifts of 11 sites. Four of those are complex ions, which we calculated in salts of our own choice. We haven't compared this nucleus's calculated couplings with measured ones.", "Spin–orbit coupling is left out, which can move the gradients at and beside Bi. In our tests it moved some heavy elements' by next to nothing, and Bi's in Bi₂Se₃ by over half.", "The gradients are those of the magnetic state, whose order, uneven filling of the orbitals or slight distortion can give a site a gradient or an asymmetry that the structure's symmetry forbids.", "The gradient at Ru depends on how its open d shell is filled, which spin–orbit coupling, left out here, can change. In our tests on four salts of Fe with nearly degenerate d orbitals, the splittings were mostly 1.6 to 3 times too large.", "The remaining notes are on the crystal's structure and ground state.", "The ground state's band edges weren't searched for again with spin–orbit coupling, so its gap with that may be too wide. The ground state's two gaps alone don't show whether spin–orbit coupling has inverted the bands.", "The magnetic orders were compared without spin–orbit coupling, which is strong on Ru, and can change which is lowest.", "r²SCAN can choose the wrong magnetic order, or give one to a crystal that really has none."], "caution": "The crystal's structure or ground state is in some doubt; see the notes after the results.", "values": {"sites": {"Ru": {"isomer_shift_mm_per_s": -0.01, "quadrupole_coupling_mm_per_s": 0.3, "Vzz_1e21_V_per_m2": 3.93, "asymmetry": 0.79, "Vzz_axis": "towards a neighbouring O", "contact_hyperfine_field_T": null}}}, "structure": {"cell": {"a": 7.479, "b": 5.467, "c": 7.552, "beta": 101.43}, "sites": [["Bi", "4e", 0.164, 0.2181, 0.3904], ["Ru", "4e", 0.3353, 0.7344, 0.2031], ["O", "4e", 0.1096, 0.5299, 0.1792], ["O", "4e", 0.1791, 0.0026, 0.134], ["O", "4e", 0.3297, 0.6564, 0.9502], ["O", "4e", 0.4429, 0.0881, 0.7875]], "relaxed_in": "r²SCAN", "starting_structure": "a calculated one from the Alexandria database"}, "ground_state": {"method": "r²SCAN", "program": "dft", "energy_above_hull_meV_per_atom": 0, "magnetic_order": "antiferromagnetic"}, "notes_on_the_results": {"notes": ["At Ru the calculation gives a contact hyperfine field of size 44.5 T.", "By Löwdin's projections, Ru's d orbitals hold 6.00 electrons, and dxy + dx²−y² − (dxz + dyz)/2 − dz² is +0.02, with z along the axis of Vzz. These counts move charge from anions to cations, so they compare only between sites with like neighbours, and to about 0.03 electron. A positive imbalance makes Vzz more positive, but uneven p orbitals, which aren't counted, often outweigh it.", "The remaining notes are on the crystal's structure and ground state.", "Without a U, the gap in r²SCAN of a compound with moments on an open d shell can be several times too narrow."]}, "run_times": {"this_property": ["r²SCAN single point with electric field gradients (48 atoms, 72 k-points, spin-polarised): 49 s on 16 vCPUs (AMD EPYC).", "r²SCAN single point (48 atoms, 72 k-points, spin-polarised): 57 s on 16 vCPUs (AMD EPYC).", "Together these used 28 vCPU-minutes."]}}